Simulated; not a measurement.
{"property": "XPS core-level shifts at a defect", "host": "silicon", "formula": "Si", "space_group": "Fd-3m", "defect": "an interstitial F", "symbol": "F_i(-1)", "charge": -1, "series": ["Core-level shifts of F in silicon", "Core-level shifts of the host's atoms around an interstitial guest in silicon"], "method": "Every value is calculated by DFT, and not measured, in the plane-wave PAW program VASP 6.6.1. The cell has 216 sites, on a lattice from r²SCAN in our DFT code, with one mean-value k-point, a cutoff of 410 eV and the PAW files F and Si_GW. The start is the lowest state of this charge in an earlier search of many sites, shapes and spins, in r²SCAN and HSE06. Its relaxation is in the meta-GGA r²SCAN, as a closed shell. That state's bonds, charges and core levels are used to choose at most three atoms, within 5.5 Å of the defect. On that structure, r²SCAN, the screened hybrid HSE06 and the GGA PBEsol give each one's binding energy as the difference of two total energies (ΔSCF), without and with a whole core hole. Its electron leaves the cell, the valence electrons relax, and the atoms and the other core electrons are held. The hole has no spin, and there is no spin–orbit coupling. Such an energy holds a constant of the PAW file, so only its shift is given, from a reference in the same supercell. Our own code aligns each cell with the perfect one by its far atoms' core levels, and takes out the potential of a charged defect's images, as Kumagai and Oba's point charges (Phys. Rev. B 89, 195205) in the crystal's calculated static permittivity. The warm-ups start from neutral atoms' density, which in a charged cell draws a harmless warning from VASP's mixer (BRMIX).", "definitions": "A positive shift is to a higher binding energy. It's that between two peaks of one sample, with one Fermi level, in the limit of few defects. A defect that moves the Fermi level also moves all the peaks together, which isn't counted. A charged defect's own potential is counted, with no screening by free carriers or by a nearby defect of the other sign. The initial-state part is from the Kohn–Sham core level in the ground state, and the screening part is the rest, which is negative where the electrons screen the hole better than at the reference. The final state is the one that an SCF with a closed shell reached, and there are no satellites, widths or intensities. Few atoms lie beside a dilute defect, so a shift doesn't show that its peak could be seen. A small v is a vacancy.", "lab_check": "This method missed its lab check, whose mark was a mean miss of 25%. On 36 shifts of a host's atom with one or two known bonds changed, r²SCAN's mean miss was 0.63 eV, or 56% of the measured shifts' mean size (59% in HSE06 and 52% in PBEsol). Of the 34 that were measured at 0.3 eV or more, it gave 33 the right sign and 1 almost no shift, but it gave the smaller shift of Si–H in silicon the wrong sign. All are lines of O, C, Si, Ge or As, so no metal's line was checked, and none was measured at a lone defect in a bulk crystal. They are of the same bond at a surface, at an interface or in a film, where its strain, screening and charge differ. Our shift was too large in 13 of the 14 where our defect was charged (mostly O–H), and too small in 15 of the 22 where it was neutral. On 6 shifts between two forms of a guest, mostly in heavily doped or implanted samples, r²SCAN's mean miss was 2.55 eV (89%), with every sign right. Most of that miss is from two shifts in SiO₂ between forms of opposite charge, which it made about 2.5 times too large.", "known_error": "In our tests in r²SCAN, a cell about twice as large moved 35 shifts at 16 charged defects by a mean 0.02 eV (1.5% of their mean size) and at most 0.08, and 12 shifts at 6 neutral ones by a mean 0.04 eV (6%) and at most 0.15, at a deep defect in silicon. A cutoff of 600 eV with harder PAW files for the light elements moved 20 shifts by a mean 0.01 eV (0.7%). Like atoms' core levels in the perfect cells differ by up to 0.04 eV, and mostly by under 0.01, so a shift of under 0.1 eV means little. Searching 61 defects again, with three times the random moves, found a lower state at 7 of their 183 stable charges (4%).", "notes": ["With one k-point, atoms that should be alike beside a deep defect in silicon can differ in their places and shifts, and the most shifted of them is the one given. ", "In our tests on a few gas molecules, the frozen core of this PAW file for Si made Si 2p shifts about 10% larger than all-electron ΔSCF's in PySCF with bonds to F or Cl, and about 20% with bonds to O."], "lines": [{"line": "F 1s", "atom": "F1", "which": "the defect's own F", "neighbours_in_r²SCAN": "10 Si at 2.31 to 2.77 Å", "against": "the line of F_i(+1) in the same crystal", "shift_eV": {"r²SCAN": -5.5, "HSE06": -5.57, "PBEsol": -5.08}, "agreement_between_methods": "The three methods agree on the sign. They span 0.49 eV, or 9% of their mean size.", "parts_in_r²SCAN_eV": {"initial_state": -4.52, "screening": -0.98}, "alignment_and_images_included_in_r²SCAN_eV": -0.43, "reference_sites_in_r²SCAN": [{"neighbours": "2 Si at 1.75 Å"}]}, {"line": "Si 2p", "atom": "Si6", "which": "of the Si at and around the defect, the one with the largest initial-state shift, which is on or near a site of its own, 2.8 Å from the nearest part of the defect", "neighbours_in_r²SCAN": "4 Si at 2.35 to 2.37 Å and 1 F at 2.75 Å", "against": "the line of Si in the perfect crystal", "shift_eV": {"r²SCAN": -0.45, "HSE06": -0.45, "PBEsol": -0.41}, "agreement_between_methods": "The three methods agree on the sign. They span 0.04 eV, or 9% of their mean size.", "parts_in_r²SCAN_eV": {"initial_state": -0.44, "screening": -0.01}, "alignment_and_images_included_in_r²SCAN_eV": -0.19, "reference_sites_in_r²SCAN": [{"neighbours": "4 Si at 2.36 Å"}]}], "structure_in_r²SCAN": {"shape": "One F lies between the sites, with 10 Si at 2.31 to 2.77 Å.", "largest_force_eV_per_Å": 0.02, "triplet_above_the_closed_shell_at_this_structure_and_k_point_eV": 1.09, "nearest_and_most_shifted_atoms": {"columns": "atom, x, y and z (Å from the defect's middle), and initial-state shift (eV; F 1s and Si 2p) from its own site in the perfect crystal, or for one of the defect's own atoms from its reference", "rows": ["F1 0.000 0.000 0.000 -4.52", "Si2 1.332 1.340 -1.335 -0.32", "Si3 1.336 -1.345 1.350 -0.32", "Si4 -1.354 -1.345 -1.340 -0.33", "Si5 -1.359 1.350 1.356 -0.33", "Si6 2.754 0.000 0.007 -0.44", "Si7 -0.010 0.001 -2.756 -0.44", "Si8 -0.008 -2.759 0.005 -0.43", "Si9 -0.010 2.760 0.007 -0.44", "Si10 -0.008 0.003 2.764 -0.43", "Si11 -2.766 0.003 0.005 -0.43", "Si12 4.092 -1.362 -1.356 -0.27", "Si13 1.353 -1.361 -4.094 -0.27", "Si14 4.093 1.363 1.369 -0.27", "Si15 1.354 -4.100 -1.356 -0.27", "Si16 1.353 4.099 1.368 -0.27", "Si17 2.699 2.710 -2.703 -0.44", "Si18 2.702 -2.710 2.717 -0.44", "Si19 -2.721 -2.710 -2.706 -0.44", "Si20 -2.723 2.716 2.719 -0.43"]}, "references": {"F_i(+1)": "One F lies between the sites, with 2 Si at 1.75 Å. Of the host's other atoms, these have drawn apart: Si–Si from 2.36 to 3.50 Å."}, "primitive_cell_Å": ["0.0000 2.7221 -2.7221", "-2.7221 -2.7221 0.0000", "0.0000 2.7221 2.7221"], "supercell_matrix": [[-3, -6, -3], [-3, 0, 3], [-3, 0, -3]], "nearest_image_Å": 16.3}, "run_times": ["r²SCAN relaxation in VASP, with core levels and a triplet's single point, 2 runs (217 atoms): 1,629 to 1,745 s each on 16 vCPUs (AMD EPYC).", "r²SCAN relaxation of the perfect cell in VASP, with core levels and Bader charges (216 atoms): 645 s on 16 vCPUs (AMD EPYC).", "r²SCAN single points without a core hole and with each, in VASP, from a semilocal warm-up, 3 runs (216 to 217 atoms): 562 to 2,798 s each on 16 vCPUs (AMD EPYC, Intel Xeon).", "HSE06 single point without a core hole, in VASP, from a semilocal warm-up, 3 runs (216 to 217 atoms): 1,399 to 2,494 s each on 16 vCPUs (AMD EPYC).", "HSE06 single point with a core hole, in VASP, from a semilocal warm-up, 4 runs (216 to 217 atoms): 1,426 to 2,817 s each on 16 vCPUs (AMD EPYC).", "PBEsol single points without a core hole and with each, in VASP, from a semilocal warm-up, 3 runs (216 to 217 atoms): 415 to 1,006 s each on 16 vCPUs (AMD EPYC).", "PBEsol single point without a core hole, in VASP, from a semilocal warm-up (216 atoms): 205 s on 16 vCPUs (AMD EPYC).", "r²SCAN single point in VASP, and its Bader charges in critic2 (216 atoms): 600 s on 16 vCPUs (AMD EPYC)."]}